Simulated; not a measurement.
{"formula": "Y3Ni2Zn", "space_group": "P4/mmm", "property": "electric field gradients and quadrupole couplings", "method": {"name": "r²SCAN", "program": "our DFT code", "known_error": "In our tests on 74 crystals, 83 quadrupole couplings of various elements lay typically 10% from the measured ones, and within 25% four times in five, though small ones can be far off."}, "notes": ["The gradients are for atoms at rest. Vzz is the tensor's principal value of largest size. A coupling is the size of eQVzz/h, for the isotope's tabulated quadrupole moment Q (Stone, IAEA, INDC(NDS)-0833, 2021). A site's number counts its element's sites in the structure's order.", "The gradient at Ni is less sure than the known error says. In our repeats of gradients over 0.3 × 10²¹ V/m² that passed our other checks, our DFT code's and VASP's sizes differed by over a quarter at 17 of 48 sites of Ni and 12 of 44 of Ir, against 4% of all others."], "caution": "Some of these results are doubtful; see the notes after them.", "structure": {"cell": {"a": 3.432, "c": 10.305}, "sites": [["Y", "1a", 0, 0, 0], ["Y", "2g", 0, 0, 0.3196], ["Ni", "2h", 0.5, 0.5, 0.1627], ["Zn", "1d", 0.5, 0.5, 0.5]], "relaxed_in": "r²SCAN", "starting_structure": "a calculated one from the Alexandria database"}, "values": {"sites": {"Y1": {"Vzz_1e21_V_per_m2": 2.23, "asymmetry": 0.0}, "Y2": {"Vzz_1e21_V_per_m2": null}, "Ni": {"Vzz_1e21_V_per_m2": 0.24, "asymmetry": 0.0, "isotope": "61Ni", "quadrupole_coupling_size_MHz": 0.948, "highest_NQR_line_MHz": 0.474}, "Zn": {"Vzz_1e21_V_per_m2": 0.75, "asymmetry": 0.0, "Vzz_axis": "along c", "isotope": "67Zn", "quadrupole_coupling_size_MHz": 2.21, "highest_NQR_line_MHz": 0.664}}}, "ground_state": {"method": "r²SCAN", "program": "our DFT code", "energy_above_hull_meV_per_atom": 42, "magnetic_order": "none"}, "notes_on_the_results": {"notes": ["In 10²¹ V/m², Vzz comes out as +0.17 (asymmetry 0.00) at Y2. That isn't given as a value, since it changes much with the k-points.", "At Y1 and Ni, a coarser mesh of k-points may change the gradient by up to a quarter, or by 0.04 × 10²¹ V/m² where it is small."]}, "run_times": {"this_property": ["Our DFT code, r²SCAN single point with electric field gradients (6 atoms, 3,240 k-points): 7 s on 16 vCPUs (AMD EPYC).", "Our DFT code, r²SCAN single point with electric field gradients (6 atoms, 1,568 k-points): 26 s on 4 vCPUs (AMD EPYC).", "Together these used 3.6 vCPU-minutes."]}}